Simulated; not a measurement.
{"formula": "K2NaCaI5", "space_group": "Cmc2_1", "property": "Bader charges", "method": {"name": "r²SCAN+rVV10, with Bader's analysis of the density", "program": "our DFT code", "known_error": "In our tests on over 100 crystals, our DFT code's and VASP's mean charges of an element differed by 0.01 e in the median, and by about 0.3 e at most, in perchlorates, where our DFT code's match a calculation with all the electrons."}, "notes": ["A Bader charge is not an oxidation state: in a salt it's usually smaller, and in an alloy it also counts how the atoms share the space.", "Our own script averages the atoms' charges, and gives any maximum of the density on a bond between two like atoms of a non-metal or metalloid to those atoms.", "The values leave out spin–orbit coupling.", "The remaining notes are on the crystal's structure and ground state.", "The gap of a halide in r²SCAN+rVV10 is typically 25 to 35% too narrow, by our tests.", "With spin–orbit coupling a gap in r²SCAN+rVV10 is usually too narrow, so it needn't be nearer the real one than the gap without."], "values": {"mean_charges_e": {"K": 0.84, "Na": 0.85, "Ca": 1.53, "I": -0.81}, "mean_basin_volumes_Å3": {"K": 23.3, "Na": 10.6, "Ca": 14.8, "I": 56.8}}, "structure": {"cell": {"a": 4.652, "b": 19.924, "c": 15.623}, "sites": [["K", "4a", 0, 0.0906, 0], ["K", "4a", 0, 0.1319, 0.3603], ["Na", "4a", 0, 0.4576, 0.2114], ["Ca", "4a", 0, 0.2225, 0.635], ["I", "4a", 0, 0.0708, 0.5958], ["I", "4a", 0, 0.2656, 0.9949], ["I", "4a", 0, 0.2984, 0.269], ["I", "4a", 0, 0.3761, 0.668], ["I", "4a", 0, 0.4976, 0.8911]], "relaxed_in": "r²SCAN+rVV10", "starting_structure": "a calculated one from the Alexandria database"}, "ground_state": {"method": "r²SCAN+rVV10", "program": "our DFT code", "energy_above_hull_meV_per_atom": 31, "magnetic_order": "none"}, "run_times": {"this_property": ["Our DFT code, r²SCAN+rVV10 single point with Bader charges (18 atoms, 81 k-points): 28 s on 16 vCPUs (Intel Xeon)."]}}